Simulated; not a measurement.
{"material": "amorphous Sn₇₆Ga₂₄ oxide", "family": "amorphous oxide semiconductors", "design": {"base": "Sn", "second": "Ga", "second_percent": 24, "third": null, "third_percent": 0, "fourth": null, "fourth_percent": 0}, "nominal_atomic_percent": {"Ga": 8.33, "O": 65.28, "Sn": 26.39}, "method": "One cell of this glass, which learned potentials quenched from the melt and DFT then relaxed. One cell's values scatter about the glass's. Springs kept the hot anions from pairing. So fast a quench leaves more disorder than a real glass has, and the composition may really crystallise or unmix. VASP then calculated the cells in r²SCAN+rVV10 at one k-point, without spin. A learned potential proposes how the ions follow a strain or a field, and directions in which it slides are pinned. That can leave one cell's modulus a fifth too high. The moduli are Voigt's averages, an upper bound. Neighbours are counted within 1.32 times the cation's usual distance to its three nearest anions, and their means are over the cations. The mean bond length averages each kind of bond's median. The formation energy is from the elements' crystals and molecules, with no correction. The electrons' responses are plain r²SCAN's. The spectrum is of independent electrons on a finer mesh, with the empty bands raised by HSE06's shift. Tauc's line is fitted where α is 30,000 to 200,000 per cm, and no gap is given where it ends well below the cells' lowest transitions. The index is at 633 nm, from ε∞ in a finite field, with that spectrum's dispersion.", "check_against_measurements": {"summary": "Against measurements on dense films and bulk glasses of oxides and oxynitrides, this method's mean error, and its root-mean-square error in a change, were: density 1% low and 5% (45 cases); Young's modulus 18% low and 21% (29 cases); index 1% high and 3% (34 cases); dielectric constant κ 3% low and 37% (76 cases); Tauc gap 13% low and 23% (31 cases, and 1 with no value). Over amorphous materials of all sorts, they were 1% high and 2% for 50 bond lengths, and 1% high and 13% for 53 coordination numbers. No formation energy or thermal conductivity was compared.", "properties": {"density": {"bar": "met", "least_change_taken_as_resolved": "12%"}, "Young's modulus": {"bar": "missed, with an error in a change of 21% (23% among films), against a bar of 11% and 64% for predicting no change", "least_change_taken_as_resolved": "26%"}, "refractive index": {"bar": "missed, with an error in a change of 4.1% among films, against a bar of 3.5% and 19% for predicting no change", "least_change_taken_as_resolved": "7%"}, "dielectric constant κ": {"bar": "missed, with an error in a change of 37% (45% among films), against a bar of 15% and 90% for predicting no change", "least_change_taken_as_resolved": "57%"}, "mean bond length": {"bar": "missed, with an error in a change of 2.7% among films, against a bar of 2% and 22% for predicting no change", "least_change_taken_as_resolved": "4%"}, "mean coordination number": {"bar": "missed, with an error in a change of 13% (15% among films), against a bar of 10% and 69% for predicting no change", "least_change_taken_as_resolved": "17%"}}}, "atoms_in_the_cell": {"Ga": 8, "O": 64, "Sn": 26}, "density_g_per_cm3": 6.506, "youngs_modulus_gpa": 155.192, "mean_coordination": 5.794, "mean_bond_length_angstrom": 2.046, "formation_energy_ev_per_atom": -1.795, "bulk_modulus_gpa": 130.753, "shear_modulus_gpa": 59.589, "failures": [], "structure_from_the_learned_potential": {"cubic_cell_side_angstrom": 10.6, "positions_angstrom": {"Ga": [[2.385, 3.753, 8.351], [9.322, 4.282, 5.386], [4.377, 10.243, 2.115], [2.544, 8.473, 4.938], [5.439, 8.086, 3.694], [9.541, 2.252, 3.63], [1.528, 0.541, 3.723], [3.123, 7.157, 2.291]], "O": [[8.624, 8.679, 3.067], [4.184, 7.22, 0.341], [7.314, 3.945, 5.062], [7.964, 6.652, 8.863], [3.765, 10.15, 0.36], [8.89, 5.308, 6.845], [7.424, 1.182, 6.378], [0.296, 6.219, 9.047], [5.502, 1.174, 2.397], [4.708, 8.078, 7.817], [9.147, 8.211, 10.503], [9.89, 4.094, 3.491], [0.692, 3.23, 8.338], [4.997, 3.343, 4.051], [0.607, 4.957, 5.711], [6.808, 6.921, 4.313], [4.908, 1.171, 5.886], [3.674, 5.355, 5.162], [5.667, 5.177, 9.585], [1.117, 9.501, 4.387], [6.11, 3.164, 8.106], [0.71, 10.316, 9.803], [3.051, 0.88, 2.763], [5.867, 8.945, 2.063], [2.43, 8.138, 9.386], [3.31, 9.943, 5.903], [1.909, 1.867, 4.979], [0.631, 9.356, 1.755], [6.518, 8.739, 10.056], [10.053, 6.598, 1.978], [3.651, 2.18, 0.559], [5.335, 3.923, 1.302], [9.045, 2.131, 0.784], [1.781, 7.747, 6.615], [9.771, 7.335, 5.059], [2.599, 5.616, 7.882], [3.048, 4.407, 10.008], [8.436, 4.396, 9.726], [3.449, 2.135, 8.73], [3.059, 3.231, 6.687], [8.877, 2.288, 8.232], [1.74, 7.012, 3.643], [10.571, 4.565, 0.484], [4.8, 6.275, 2.79], [5.783, 5.587, 6.731], [7.467, 6.464, 1.16], [4.345, 7.793, 5.293], [8.518, 10.524, 8.498], [2.026, 6.141, 1.239], [3.614, 8.789, 3.081], [0.867, 0.414, 7.102], [9.253, 10.207, 5.298], [2.264, 3.903, 3.024], [2.956, 10.365, 8.406], [6.316, 1.784, 10.269], [5.564, 10.495, 8.264], [0.043, 1.13, 2.812], [9.726, 2.453, 5.461], [10.008, 8.378, 7.713], [8.268, 10.425, 1.055], [7.764, 1.863, 3.342], [6.258, 9.583, 4.633], [7.159, 8.565, 6.846], [0.891, 1.909, 0.306]], "Sn": [[10.292, 0.284, 0.921], [3.963, 6.525, 6.829], [4.509, 8.92, 9.59], [2.449, 0.91, 10.081], [10.6, 6.586, 6.877], [9.286, 6.148, 10.478], [1.225, 9.245, 8.136], [2.925, 1.165, 6.699], [10.0, 3.053, 9.8], [9.51, 0.892, 6.772], [7.204, 4.954, 8.128], [8.093, 8.605, 8.661], [2.21, 3.934, 5.067], [4.865, 3.274, 9.886], [8.112, 8.602, 5.061], [7.643, 8.523, 1.268], [6.415, 2.056, 4.904], [5.604, 5.894, 0.879], [5.31, 9.647, 6.427], [7.004, 1.339, 8.379], [3.976, 2.698, 2.414], [5.749, 5.232, 4.673], [0.007, 8.157, 3.224], [7.236, 1.5, 1.409], [0.65, 5.037, 2.291], [2.212, 6.243, 9.847]]}}, "structure_relaxed_by_dft": {"cubic_cell_side_angstrom": 10.601, "positions_angstrom": {"Ga": [[2.38, 3.746, 8.346], [9.317, 4.288, 5.379], [4.383, 10.242, 2.122], [2.552, 8.467, 4.925], [5.451, 8.09, 3.704], [9.541, 2.249, 3.621], [1.519, 0.533, 3.715], [3.143, 7.154, 2.274]], "O": [[8.629, 8.688, 3.065], [4.195, 7.233, 0.378], [7.303, 3.954, 5.066], [7.961, 6.659, 8.865], [3.767, 10.147, 0.361], [8.884, 5.312, 6.846], [7.427, 1.191, 6.382], [0.278, 6.228, 9.054], [5.504, 1.177, 2.389], [4.713, 8.07, 7.826], [9.151, 8.217, 10.509], [9.883, 4.101, 3.479], [0.666, 3.279, 8.328], [4.982, 3.341, 4.062], [0.601, 4.966, 5.694], [6.822, 6.92, 4.33], [4.91, 1.183, 5.903], [3.66, 5.363, 5.162], [5.667, 5.179, 9.592], [1.109, 9.498, 4.396], [6.11, 3.167, 8.106], [0.72, 10.281, 9.81], [3.053, 0.877, 2.763], [5.874, 8.951, 2.069], [2.444, 8.118, 9.379], [3.319, 9.942, 5.893], [1.907, 1.869, 4.972], [0.651, 9.355, 1.759], [6.52, 8.738, 10.064], [10.058, 6.6, 1.982], [3.637, 2.189, 0.556], [5.351, 3.913, 1.309], [9.04, 2.157, 0.799], [1.788, 7.741, 6.613], [9.775, 7.339, 5.063], [2.578, 5.613, 7.88], [3.062, 4.416, 10.005], [8.428, 4.404, 9.738], [3.447, 2.13, 8.727], [3.068, 3.23, 6.679], [8.875, 2.296, 8.24], [1.751, 7.009, 3.641], [10.584, 4.567, 0.481], [4.813, 6.258, 2.801], [5.77, 5.583, 6.738], [7.476, 6.464, 1.165], [4.359, 7.787, 5.302], [8.528, 10.529, 8.516], [2.032, 6.127, 1.235], [3.618, 8.785, 3.091], [0.873, 0.425, 7.11], [9.262, 10.214, 5.302], [2.261, 3.9, 3.019], [2.968, 10.355, 8.402], [6.311, 1.777, 10.27], [5.575, 10.492, 8.272], [0.042, 1.129, 2.788], [9.734, 2.458, 5.458], [10.014, 8.378, 7.714], [8.267, 10.437, 1.048], [7.754, 1.871, 3.348], [6.261, 9.602, 4.638], [7.167, 8.578, 6.848], [0.879, 1.896, 0.274]], "Sn": [[10.295, 0.265, 0.908], [3.948, 6.526, 6.837], [4.515, 8.911, 9.599], [2.457, 0.899, 10.08], [10.597, 6.587, 6.875], [9.279, 6.153, 10.487], [1.237, 9.24, 8.127], [2.93, 1.164, 6.686], [9.994, 3.058, 9.804], [9.516, 0.903, 6.773], [7.201, 4.959, 8.132], [8.097, 8.611, 8.666], [2.205, 3.935, 5.066], [4.863, 3.273, 9.885], [8.118, 8.611, 5.062], [7.646, 8.532, 1.269], [6.412, 2.063, 4.911], [5.613, 5.886, 0.885], [5.314, 9.647, 6.435], [7.007, 1.339, 8.381], [3.975, 2.696, 2.415], [5.736, 5.24, 4.679], [0.01, 8.154, 3.228], [7.238, 1.515, 1.41], [0.653, 5.039, 2.291], [2.183, 6.232, 9.847]]}}, "run_times": ["melt and quench on the learned potential PET-MAD-S 1.6 (with VASP's single points, to correct its pressure), 6 runs (98 atoms): 1,861 to 5,890 s each on 16 vCPUs (AMD EPYC).", "r²SCAN+rVV10 relaxation in VASP, 6 runs (98 atoms): 491 to 3,114 s each on 16 vCPUs (AMD EPYC, Intel Xeon).", "r²SCAN response to a field in VASP, 4 runs (98 atoms): 1,209 to 3,885 s each on 16 vCPUs (AMD EPYC, Intel Xeon).", "r²SCAN+rVV10 force constants in VASP, 4 runs (98 atoms): 1,051 to 1,939 s each on 16 vCPUs (AMD EPYC).", "r²SCAN+rVV10 elastic constants in VASP, 6 runs (98 atoms): 1,574 to 3,312 s each on 16 vCPUs (AMD EPYC, Intel Xeon).", "HSE06 levels in VASP, 4 runs (98 atoms): 263 to 392 s each on 16 vCPUs (AMD EPYC, Intel Xeon).", "r²SCAN optical spectrum in VASP, 4 runs (98 atoms): 1,097 to 1,161 s each on 16 vCPUs (AMD EPYC, Intel Xeon)."]}